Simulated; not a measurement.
{"series": "on bare TiN(100): SiL₄ dissociates at its bond to L", "what_changes": "the ligand L", "about": "These values are gathered from the members' own records, and the series may have further members that aren't given here. A pair of members is compared in the methods that have both. The methods disagree on it if two put it in opposite orders, each by more than any stated margin, and it's otherwise too close to tell if one is within that margin. Signs are counted likewise. A percentage is null where the mean size is within the margin. Agreement between methods doesn't show that they're right.", "quantities": [{"quantity": "the barrier from the lowest earlier minimum on the surface to the saddle, in eV", "methods_and_checks": ["Plane-wave PAW DFT on slabs in the DFT code, with no zero-point terms. A learned potential proposed the structures, r²SCAN+rVV10 converged them, and any other method is a single point on those. This sort of step missed our check against measurements. Against 10 barriers from the gas to the dissociation of H₂, CH₄ and NH₃ on elemental metals, derived from experiments, r²SCAN+rVV10 was off by 0.34 eV on average (55% of their mean size), and too low in 9. Of 24 differences over 0.3 eV between those cases, r²SCAN+rVV10 had the right sign in 24, and was off by 0.26 eV (35%) on average. Most of the references are for a rigid face, where ours relaxes. That of H₂ on Ru is on the way in from the gas, where ours is a later saddle. No precursor was checked. RPBE has no dispersion term, so can put a state that dispersion binds, as it does a large adsorbed molecule, far too high. The methods' agreement is therefore also counted without it."], "members": [{"member": "Cl", "r²SCAN+rVV10": 0.25, "rev-vdW-DF2": 0.14, "RPBE": 0.14}, {"member": "H", "note": "Its own record lists a doubt. The program warned of one of its states in rev-vdW-DF2 and RPBE.", "r²SCAN+rVV10": 1.02, "rev-vdW-DF2": 0.96, "RPBE": 0.73}, {"member": "OEt", "note": "Its own record lists a doubt. Its saddle is very loose, or another motion's.", "r²SCAN+rVV10": 1.17, "rev-vdW-DF2": 1.08, "RPBE": 0.67}], "agreement": {"margin": 0.03, "all methods but RPBE": {"on_each_member's_sign": {"agree": 3, "disagree": 0}, "on_each_pair's_order": {"agree": 3, "disagree": 0}}, "all methods": {"on_each_member's_sign": {"agree": 3, "disagree": 0}, "on_each_pair's_order": {"agree": 2, "disagree": 1}}, "rev-vdW-DF2 against r²SCAN+rVV10": {"on_each_member's_sign": {"agree": 3, "disagree": 0}, "on_each_pair's_order": {"agree": 3, "disagree": 0}, "mean_difference": -0.0867, "mean_absolute_difference_as_percent_of_the_mean_size": 10.7, "mean_absolute_difference_in_changes_between_members_as_percent_of_their_mean_size": 5.4}, "RPBE against r²SCAN+rVV10": {"on_each_member's_sign": {"agree": 3, "disagree": 0}, "on_each_pair's_order": {"agree": 2, "disagree": 1}, "mean_difference": -0.3, "mean_absolute_difference_as_percent_of_the_mean_size": 36.9, "mean_absolute_difference_in_changes_between_members_as_percent_of_their_mean_size": 42.4}}}, {"quantity": "the largest rise on the whole way from the reactants to the products, any desorption included, in eV", "methods_and_checks": ["Plane-wave PAW DFT on slabs in the DFT code, with no zero-point terms. A learned potential proposed the structures, r²SCAN+rVV10 converged them, and any other method is a single point on those. This sort of step missed our check against measurements. Against 10 barriers from the gas to the dissociation of H₂, CH₄ and NH₃ on elemental metals, derived from experiments, r²SCAN+rVV10 was off by 0.34 eV on average (55% of their mean size), and too low in 9. Of 24 differences over 0.3 eV between those cases, r²SCAN+rVV10 had the right sign in 24, and was off by 0.26 eV (35%) on average. Most of the references are for a rigid face, where ours relaxes. That of H₂ on Ru is on the way in from the gas, where ours is a later saddle. No precursor was checked. RPBE has no dispersion term, so can put a state that dispersion binds, as it does a large adsorbed molecule, far too high. The methods' agreement is therefore also counted without it."], "members": [{"member": "Cl", "r²SCAN+rVV10": 0.25, "rev-vdW-DF2": 0.14, "RPBE": 0.14}, {"member": "H", "note": "Its own record lists a doubt. The program warned of one of its states in rev-vdW-DF2 and RPBE.", "r²SCAN+rVV10": 1.02, "rev-vdW-DF2": 0.96, "RPBE": 0.96}, {"member": "OEt", "note": "Its own record lists a doubt. Its saddle is very loose, or another motion's.", "r²SCAN+rVV10": 1.17, "rev-vdW-DF2": 1.08, "RPBE": 1.19}], "agreement": {"margin": 0.03, "all methods but RPBE": {"on_each_member's_sign": {"agree": 3, "disagree": 0}, "on_each_pair's_order": {"agree": 3, "disagree": 0}}, "all methods": {"on_each_member's_sign": {"agree": 3, "disagree": 0}, "on_each_pair's_order": {"agree": 3, "disagree": 0}}, "rev-vdW-DF2 against r²SCAN+rVV10": {"on_each_member's_sign": {"agree": 3, "disagree": 0}, "on_each_pair's_order": {"agree": 3, "disagree": 0}, "mean_difference": -0.0867, "mean_absolute_difference_as_percent_of_the_mean_size": 10.7, "mean_absolute_difference_in_changes_between_members_as_percent_of_their_mean_size": 5.4}, "RPBE against r²SCAN+rVV10": {"on_each_member's_sign": {"agree": 3, "disagree": 0}, "on_each_pair's_order": {"agree": 3, "disagree": 0}, "mean_difference": -0.05, "mean_absolute_difference_as_percent_of_the_mean_size": 7.8, "mean_absolute_difference_in_changes_between_members_as_percent_of_their_mean_size": 14.1}}}, {"quantity": "the saddle's energy from the gas, in eV", "methods_and_checks": ["Plane-wave PAW DFT on slabs in the DFT code, with no zero-point terms. A learned potential proposed the structures, r²SCAN+rVV10 converged them, and any other method is a single point on those. This sort of step missed our check against measurements. Against 10 barriers from the gas to the dissociation of H₂, CH₄ and NH₃ on elemental metals, derived from experiments, r²SCAN+rVV10 was off by 0.34 eV on average (55% of their mean size), and too low in 9. Of 24 differences over 0.3 eV between those cases, r²SCAN+rVV10 had the right sign in 24, and was off by 0.26 eV (35%) on average. Most of the references are for a rigid face, where ours relaxes. That of H₂ on Ru is on the way in from the gas, where ours is a later saddle. No precursor was checked. RPBE has no dispersion term, so can put a state that dispersion binds, as it does a large adsorbed molecule, far too high. The methods' agreement is therefore also counted without it."], "members": [{"member": "Cl", "r²SCAN+rVV10": -1.93, "rev-vdW-DF2": -1.77, "RPBE": -0.1}, {"member": "H", "note": "Its own record lists a doubt. The program warned of one of its states in rev-vdW-DF2 and RPBE.", "rev-vdW-DF2": 0.38, "RPBE": 0.96}, {"member": "OEt", "note": "Its own record lists a doubt. Its saddle is very loose, or another motion's.", "r²SCAN+rVV10": -1.55, "rev-vdW-DF2": -1.2, "RPBE": 1.19}]}, {"quantity": "the adsorption energy, in eV", "methods_and_checks": ["Plane-wave PAW DFT on slabs in the DFT code, with no zero-point terms. A learned potential proposed the structures, r²SCAN+rVV10 converged them, and any other method is a single point on those. This sort of step missed our check against measurements. Against 10 barriers from the gas to the dissociation of H₂, CH₄ and NH₃ on elemental metals, derived from experiments, r²SCAN+rVV10 was off by 0.34 eV on average (55% of their mean size), and too low in 9. Of 24 differences over 0.3 eV between those cases, r²SCAN+rVV10 had the right sign in 24, and was off by 0.26 eV (35%) on average. Most of the references are for a rigid face, where ours relaxes. That of H₂ on Ru is on the way in from the gas, where ours is a later saddle. No precursor was checked. RPBE has no dispersion term, so can put a state that dispersion binds, as it does a large adsorbed molecule, far too high. The methods' agreement is therefore also counted without it."], "members": [{"member": "Cl", "r²SCAN+rVV10": -2.17, "rev-vdW-DF2": -1.91, "RPBE": -0.25}, {"member": "H", "note": "Its own record lists a doubt. The program warned of one of its states in RPBE.", "r²SCAN+rVV10": -0.85, "rev-vdW-DF2": -0.58, "RPBE": 0.23}, {"member": "OEt", "note": "Its own record lists a doubt.", "r²SCAN+rVV10": -2.72, "rev-vdW-DF2": -2.29, "RPBE": 0.53}], "agreement": {"margin": 0.03, "all methods but RPBE": {"on_each_member's_sign": {"agree": 3, "disagree": 0}, "on_each_pair's_order": {"agree": 3, "disagree": 0}}, "all methods": {"on_each_member's_sign": {"agree": 1, "disagree": 2}, "on_each_pair's_order": {"agree": 1, "disagree": 2}}, "rev-vdW-DF2 against r²SCAN+rVV10": {"on_each_member's_sign": {"agree": 3, "disagree": 0}, "on_each_pair's_order": {"agree": 3, "disagree": 0}, "mean_difference": 0.32, "mean_absolute_difference_as_percent_of_the_mean_size": 16.7, "mean_absolute_difference_in_changes_between_members_as_percent_of_their_mean_size": 9.1}, "RPBE against r²SCAN+rVV10": {"on_each_member's_sign": {"agree": 1, "disagree": 2}, "on_each_pair's_order": {"agree": 1, "disagree": 2}, "mean_difference": 2.08, "mean_absolute_difference_as_percent_of_the_mean_size": 108.9, "mean_absolute_difference_in_changes_between_members_as_percent_of_their_mean_size": 116.0}}}, {"quantity": "the reaction energy, in eV", "methods_and_checks": ["Plane-wave PAW DFT on slabs in the DFT code, with no zero-point terms. A learned potential proposed the structures, r²SCAN+rVV10 converged them, and any other method is a single point on those. This sort of step missed our check against measurements. Against 10 barriers from the gas to the dissociation of H₂, CH₄ and NH₃ on elemental metals, derived from experiments, r²SCAN+rVV10 was off by 0.34 eV on average (55% of their mean size), and too low in 9. Of 24 differences over 0.3 eV between those cases, r²SCAN+rVV10 had the right sign in 24, and was off by 0.26 eV (35%) on average. Most of the references are for a rigid face, where ours relaxes. That of H₂ on Ru is on the way in from the gas, where ours is a later saddle. No precursor was checked. RPBE has no dispersion term, so can put a state that dispersion binds, as it does a large adsorbed molecule, far too high. The methods' agreement is therefore also counted without it."], "members": [{"member": "Cl", "r²SCAN+rVV10": -2.69, "rev-vdW-DF2": -2.38, "RPBE": -1.24}, {"member": "H", "note": "Its own record lists a doubt. The program warned of one of its states in rev-vdW-DF2 and RPBE.", "rev-vdW-DF2": -0.01, "RPBE": 0.53}, {"member": "OEt", "note": "Its own record lists a doubt.", "r²SCAN+rVV10": -2.13, "rev-vdW-DF2": -1.76, "RPBE": 0.43}]}]}